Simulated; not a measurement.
{"formula": "Na3AgZr2Se6", "space_group": "C2/m", "property": "orbital make-up of the electronic states", "method": {"name": "r²SCAN, with Löwdin's projections of the states", "program": "our DFT code", "known_error": "In our tests on 61 crystals, our DFT code and VASP agreed within 0.05 eV on a centre and 1 point on a share nine times in ten, but another choice of orbitals often changes a share by 10 to 60% of itself, and typically moves a centre by 0.1 eV, or by 0.3 for an early metal's d and 0.7 for a metal's p."}, "notes": ["Our DFT code projects the states on free atoms' orbitals, made orthogonal by Löwdin's method, and our own script averages over energy, so counts and shares are approximate.", "A shell's centre is the mean energy of the middle 80% of its filled states, over all its element's atoms, and its marks are the means around their 10% and 90% points. Its count includes its share of the bonds, so a formally empty shell has one too.", "Energies are from the valence-band top, and states are counted down to −12 eV, or −17 for Zr 4d and Se 4p. A shell may have gaps between its marks, so its centre is a mean and needn't be a level. Weight in a distant band can pull a mark far out, and the centre too.", "The shares of the highest filled and the lowest empty state are means over any states that are degenerate with them. Those within 0.3 eV can differ, since a flatter band nearby can outweigh that state.", "The rest of the states lies in shells that aren't named, such as most elements' outer s, or in no orbital, as between the atoms. Most metals' empty p shells aren't projected on, so their neighbours' counts and shares take in part of that weight.", "These states are calculated without spin–orbit coupling, which would split Se 4p.", "The remaining notes are on the crystal's structure and ground state.", "r²SCAN puts Cu's and Ag's filled d levels too high, so such a compound's gap is typically 0.6 to 1.1 eV too narrow, and can close."], "structure": {"cell": {"a": 6.901, "b": 11.968, "c": 7.247, "beta": 108.62}, "sites": [["Na", "2a", 0, 0, 0], ["Na", "4g", 0, 0.3424, 0], ["Ag", "2d", 0, 0.5, 0.5], ["Zr", "4h", 0, 0.1687, 0.5], ["Se", "4i", 0.2198, 0, 0.7228], ["Se", "8j", 0.2462, 0.178, 0.2745]], "relaxed_in": "r²SCAN", "starting_structure": "a calculated one from the Alexandria database"}, "values": {"filled_shells": {"Ag 4d": {"electrons_per_atom": 9.9, "centre_eV": -3.01, "lower_mark_eV": -3.8, "upper_mark_eV": -1.3}, "Zr 4d": {"electrons_per_atom": 2.6, "centre_eV": null, "lower_mark_eV": null, "upper_mark_eV": -1.4}, "Se 4p": {"electrons_per_atom": 4.9, "centre_eV": -2.43, "lower_mark_eV": -3.9, "upper_mark_eV": -0.7}}, "shares_within_0.3_eV_of_the_valence_band_top_percent": {"Se 4p": 74, "Ag 4d": 18, "Zr 4d": 6, "the rest": 3}, "shares_within_0.3_eV_of_the_conduction_band_bottom_percent": {"Zr 4d": 76, "Se 4p": 12, "Ag 4d": 1, "the rest": 11}, "shares_of_the_highest_filled_state_percent": {"Se 4p": 79, "Ag 4d": 15, "Zr 4d": 4, "the rest": 1}, "shares_of_the_lowest_empty_state_percent": {"Zr 4d": 74, "Se 4p": 9, "Ag 4d": 1, "the rest": 16}}, "ground_state": {"method": "r²SCAN", "program": "our DFT code", "energy_above_hull_meV_per_atom": 18, "magnetic_order": "none"}, "notes_on_the_results": {"notes": ["Part of Zr 4d lies far down, among the s bands, which pull its lower mark down to −8.9 eV, and can pull its centre too, which comes out at −3.18 eV, so neither is given as a value."]}, "run_times": {"this_property": ["Our DFT code, r²SCAN single point with density of states (12 atoms, 100 k-points, 800-point k-mesh for the density of states): 50 s on 16 vCPUs (Intel Xeon)."]}}